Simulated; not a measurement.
{"formula": "Pd2Zn", "space_group": "I4/mmm", "property": "relaxed structure and formation energy", "method": {"name": "r²SCAN", "program": "dft", "known_error": "On alloys and other crystals with few anions or none in our tests, it missed measured formation enthalpies by 0.05 eV per atom and volumes by 1.5% on average. Its competing phases and elements may have used any of our builds. Put on one zero, their energies agreed within 0.13 meV per atom in nine of ten, but about one magnetic run in fifty ended in another state."}, "notes": ["A learned potential took the relaxation's first steps, and DFT finished it. No distortion of lower symmetry was looked for, except any that an order of spins or orbitals brings, so the crystal may be unstable against one.", "The hull is built from a list of measured and predicted phases of these elements, in the same method. Most of those were relaxed by a learned potential and then loosely by DFT, which in a few left the potential's cell as it was.", "In our tests the cohesive energies of 22 transition metals missed by 0.4 eV per atom on average, and a compound carries its elements' errors in proportion.", "The states at the Fermi level are averaged over about 0.1 eV.", "The formation energy is relative to fcc Pd (ferromagnetic in r²SCAN, unlike the real metal; the moments lower that metal by about 10 meV per Pd atom) and hcp Zn."], "values": {"formation_energy_eV_per_atom": -0.467, "energy_above_hull_meV_per_atom": 13, "cohesive_energy_eV_per_atom": 3.69, "band_gap_eV": 0.0, "states_at_fermi_level_per_eV_per_atom": 0.3, "unenhanced_sommerfeld_coefficient_mJ_per_K2_per_mol_of_atoms": 0.71, "density_g_per_cm3": 10.81, "volume_Å3_per_atom": 14.25, "magnetic_order": "none", "dimensions_of_bonding": 3, "is_polar": false, "nearest_neighbours_Å": {"Pd–Zn": 2.59}, "neighbours": {"Pd": "4 Zn at 2.59 Å and 8 Pd (4 at 2.82 and 4 at 2.89 Å)", "Zn": "8 Pd at 2.59 Å and 4 Zn at 2.89 Å [distorted cuboctahedron]"}, "lowest_mixture_of_other_formulas": [{"formula": "Pd5Zn3", "space_group": "Pbam", "share_of_atoms": 0.8, "formation_energy_eV_per_atom": -0.512, "structure_is_by_analogy": true}, {"formula": "Pd5Zn", "space_group": "Cmmm", "share_of_atoms": 0.2, "formation_energy_eV_per_atom": -0.24, "structure_is_from": "OQMD"}], "energy_above_that_mixture_meV_per_atom": -9}, "structure": {"cell": {"a": 2.894, "c": 10.207}, "sites": [["Pd", "4e", 0, 0, 0.3447], ["Zn", "2a", 0, 0, 0]], "relaxed_in": "r²SCAN", "before_relaxation": {"source": "a calculated one from the Alexandria database", "space_group": "I4/mmm", "cell": {"a": 2.931, "c": 10.279}, "sites": [["Pd", "4e", 0, 0, 0.3441], ["Zn", "2a", 0, 0, 0]]}}, "notes_on_the_results": {"notes": ["The crystal lies 13 meV per atom above another structure of this formula, one from the Materials Project in space group Pnma. That structure has a formation energy of −0.480 eV per atom and 14.3 Å³ per atom, and is listed with 12 atoms in its primitive cell. On its own mesh of k-points, that structure's gap is zero in r²SCAN. The Materials Project or the COD lists a sample in that space group.", "The relaxed crystal is itself among the listed phases, one built by analogy with a form of Pd₂Be.", "No lower state came from starting with parallel spins."]}, "run_times": {"relaxation_and_ground_state": ["The learned potential PET-MAD, first guess at the structure, which DFT may not use (3 atoms): 13 s on 4 vCPUs (AMD EPYC).", "r²SCAN single point, 4 runs (3 atoms): from 6 s (243 k-points, spin-polarised) to 8 s (800 k-points, spin-polarised, light settings) on 4 vCPUs (AMD EPYC), summing to 27 s.", "r²SCAN relaxation (3 atoms, 972 k-points, 5 steps): 11 s on 4 vCPUs (AMD EPYC).", "r²SCAN relaxation (3 atoms, 6,561 k-points, 5 steps): 9 s on 16 vCPUs (AMD EPYC).", "r²SCAN single point with band energies (3 atoms, 1,125 k-points, bands at 544 k-points): 12 s on 4 vCPUs (AMD EPYC).", "Together these used 6.6 vCPU-minutes."]}}